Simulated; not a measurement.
{"capacitor": "A film of wurtzite Ga₀.₆₇Sc₀.₃₃N (0001), 8 cation planes thick, at the polar bulk's lattice, between Nb-ended NbN(111) electrodes", "model": "It's a periodic stack at 0 K, which starts as one domain with abrupt, coherent interfaces, though the search may move their outermost anions. One slab of the electrode joins the film's top to the next image's bottom, which shorts the capacitor. The cell's area is 28.4 Å², each plane has 3 of the film's cations, and the electrodes are strained onto it. The alloy is one ordered arrangement, with the same composition in every layer, and its rarer cations in zigzag chains of neighbours across the film, so its gap can differ from a random alloy's. Unless a change is named, the film starts stoichiometric, in whole bilayers. Polarisation is counted from the flat, layered form's, so it points to the metal-polar face.", "method": "Plane-wave PAW DFT in VASP 6.6.1 at 520 eV, with 5 irreducible k-points, Gaussian smearing of 0.15 eV and no spin. For each face the learned potential PET-MAD proposed structures, from a basin-hopping search of the registry and the outermost atoms' places, at one orientation of the electrode. Where it found several low ones, they were ranked by three DFT steps each, in a film of 6 cation planes whose middle was held as in the bulk. The whole stack's atoms and its third cell vector were then relaxed in r²SCAN+rVV10, with PET-MAD proposing the steps. Every other method is a single point on that structure. A barrier is the distance from the Fermi level to the film's band edge, extrapolated to its outermost cations along the straight line of the electrostatic potential at its middle's atoms, whose slope is the field. In a polar (001) fluorite that line is fitted with a tail from each face, which falls to 31% a plane, so its field is the one that the middle would have without the faces' distortions. r²SCAN+rVV10's edges are those of a crystal that repeats the film's middle, on a Γ-centred mesh and without spin–orbit coupling. Each other method's edges are those, moved by its difference from r²SCAN+rVV10 in the bulk. r²SCAN+rVV10, PBEsol, LDA and RPBE, whose gaps are too small, are each self-consistent in the whole stack. The values with HSE06's edges keep r²SCAN+rVV10's potential and Fermi level in the stack. The polarisation is the Berry phase of the crystal that repeats the middle, and the displacement field adds the electrons' response to the film's field, by PBEsol's optical permittivity. A layer's offset is null where it lacks a fifth or more of the bulk's anions. A contact is a pair within 1.2 times the sum of its covalent radii, and isn't a bond where anions lie between two metals.", "known_errors": "These ideal interfaces miss our marks against measured ones, which are rough, oxidised and full of defects. Our 52 barriers with HSE06's edges are a mean of 0.6 eV (28%) off, counting three that we couldn't calculate as wholly wrong, and their changes between electrodes 0.47 eV (94%), with 71% of signs right. In GaN the Fermi level always came out too near the valence band, by up to 1.2 eV. In our own tests, HSE06 in the whole stack differed from its edges alone by a mean of 0.15 eV, and by up to 0.7 (25%). An electrode twice as thick moved two stacks' barriers by up to 0.07 eV (3%), and Quantum ESPRESSO matched VASP's PBEsol barriers to a mean of 0.01 eV (under 1%). The barriers' changes on switching also miss our mark. Eight are a mean of 0.7 eV (130%) from measured ones, which is worse than guessing no change. SrRuO₃'s screening length on BaTiO₃ is 2.1 and 3.4 times two measured ones. An electrode twice as thick moved two stacks' changes by 0.05 eV (14 and 10%). Faces of nearly the same energy can have very different barriers, and the search can miss a lower one. Between HfO₂, Hf₀.₅Zr₀.₅O₂ and ZrO₂ on one electrode, beyond the usual shift between those films, 30% of the barriers differed by over 0.25 eV (14% of their mean), and the worst by 2.5 eV, which can reverse the change on switching. So such a difference may come from the face that was found, and not from the film or electrode.", "doubts": ["The electrode is strained by up to 6.2%."], "the_film's_bulk": {"lattice": "stress-free", "atoms_in_its_cell": 12, "that_cell's_r²SCAN+rVV10_edges_A": [5.725, 5.725, 5.174], "angles_deg": [90.0, 90.0, 120.0], "gaps_eV": {"r²SCAN+rVV10": 3.49, "PBEsol": 3.05, "LDA": 3.09, "RPBE": 3.19, "HSE06": 4.32}, "the_polar_phase's_r²SCAN+rVV10_polarisation_across_the_film_uC_per_cm2": 114.9, "its_PBEsol_optical_permittivity": 6.32}, "the_electrodes": {"crystal": "rock-salt NbN", "face": "Nb-ended NbN(111)", "r²SCAN+rVV10_bulk_a_b_c_A": [4.403, 4.403, 4.403], "principal_strains_to_fit_the_film_percent": [6.2, 6.2], "atomic_planes": 7, "atoms_in_its_first_plane": {"Nb": 3}}, "on_switching": {"about": "The downward state is the upward one inverted. Each polarity has its own lowest interfaces, so these include any change in their bonding or registry, which a real electrode may not follow. The effective screening length is ε₀ times the barrier's change over the displacement field's, and is negative where that bonding outweighs the imperfect screening.", "either_electrode": {"electron_barrier_with_the_polarisation_pointing_away_less_towards_it_eV": {"the_methods_agree_in_sign": "yes"}}}, "polarised_upwards": {"outcome": "It stays polar, with 100% of the bulk's polarisation across its middle.", "between_the_outermost_cation_planes_A": 18.15, "barriers_at_the_bottom_and_top_eV": {"HSE06's edges on r²SCAN+rVV10's line-up": {"for_electrons": [1.49, 1.35], "for_holes": [2.84, 2.98]}, "r²SCAN+rVV10": {"for_electrons": [1.16, 1.02], "for_holes": [2.34, 2.47]}, "PBEsol": {"for_electrons": [1.0, 0.83], "for_holes": [2.05, 2.23]}, "LDA": {"for_electrons": [1.06, 0.88], "for_holes": [2.05, 2.22]}, "RPBE": {"for_electrons": [1.08, 0.91], "for_holes": [2.12, 2.28]}, "PBEsol_on_a_finer_k-mesh": {"for_electrons": [1.02, 0.85], "for_holes": [2.04, 2.2]}}, "r²SCAN+rVV10_in_the_middle": {"upward_polarisation_of_its_structure_at_no_field_uC_per_cm2": 115.2, "upward_displacement_field_uC_per_cm2": 114.8, "strain_across_the_film_percent": -0.3}, "r²SCAN+rVV10_cation_planes_from_the_bottom": {"height_A": [0.0, 2.61, 5.19, 7.77, 10.34, 12.94, 15.57, 18.15], "cations'_offset_above_their_layer's_anions_A": [0.58, 0.58, 0.58, 0.57, 0.57, 0.59, 0.6, 0.57], "that_offset_in_the_bulk_A": [0.58, 0.58, 0.58, 0.58, 0.58, 0.58, 0.58, 0.58], "states_at_the_Fermi_level_per_eV_and_cation": [0.045, 0.0037, 0.00061, 0.0001, 0.00026, 0.0024, 0.027, 0.08], "cations'_mean_Bader_charge_e": [1.66, 1.7, 1.7, 1.7, 1.7, 1.7, 1.68, 1.06]}, "r²SCAN+rVV10_interfaces": {"bottom": {"outermost_cations_to_the_electrode's_first_plane_A": 2.68, "that_plane's_buckling_A": 0.07, "outermost_non-metals'_heights_beyond_those_cations_A": {"N": [0.53, 0.61, 0.61]}, "contacts_from_the_film_to_the_electrode": [{"pair": "N–Nb", "per_nm2": 10.6, "shortest_and_mean_A": [2.08, 2.11]}, {"pair": "Sc–Nb", "per_nm2": 10.6, "shortest_and_mean_A": [3.18, 3.19]}, {"pair": "Ga–Nb", "per_nm2": 21.1, "shortest_and_mean_A": [3.31, 3.34]}], "Bader_charge_of_the_electrode's_nearer_half_e_per_nm2": 4.4, "outermost_non-metals'_mean_Bader_charges_e": {"N": -1.69}, "search": "PET-MAD relaxed 192 structures, and DFT tried 2. In J/m² over the chosen one they had 0.00, 0.19 in r²SCAN+rVV10, roughly, and 0.00, 0.16 on PET-MAD."}, "top": {"outermost_cations_to_the_electrode's_first_plane_A": 2.27, "that_plane's_buckling_A": 0.34, "outermost_non-metals'_heights_beyond_those_cations_A": {"N": [-0.73, -0.73, -0.26]}, "contacts_from_the_film_to_the_electrode": [{"pair": "N–Nb", "per_nm2": 3.5, "shortest_and_mean_A": [2.31, 2.31]}, {"pair": "Ga–Nb", "per_nm2": 21.1, "shortest_and_mean_A": [2.81, 2.88]}, {"pair": "Sc–Nb", "per_nm2": 10.6, "shortest_and_mean_A": [3.1, 3.18]}], "Bader_charge_of_the_electrode's_nearer_half_e_per_nm2": 2.47, "outermost_non-metals'_mean_Bader_charges_e": {"N": -1.68}, "search": "PET-MAD relaxed 192 structures, and DFT tried 3. In J/m² over the chosen one they had 0.00, 0.19, 0.22 in r²SCAN+rVV10, roughly, and 0.00, 0.08, 0.21 on PET-MAD."}}, "r²SCAN+rVV10_structure": {"formula": "N33Sc8Ga16Nb12", "cell_A": [[5.725, 0.0, 0.0], [-2.862, 4.958, 0.0], [1.028, -1.641, 30.04]], "atoms_x_y_z_A": "Nb 0.00 0.06 -4.95; Nb 2.95 1.65 -4.83; Nb -0.03 3.22 -4.82; N 0.96 4.90 -3.72; N 1.02 1.63 -3.68; N -1.91 3.37 -3.67; Nb 4.83 1.55 -2.71; Nb 1.98 3.36 -2.68; Nb 1.86 0.01 -2.64; N -1.02 1.79 -0.61; N 1.84 3.19 -0.61; N 2.04 0.01 -0.53; Sc 5.69 0.01 -0.06; Ga 0.01 3.29 0.03; Ga 2.89 1.68 0.03; N 0.07 3.23 1.98; N 2.93 1.75 1.98; N 5.66 0.01 2.11; Sc 1.96 0.01 2.60; Ga -0.95 1.69 2.61; Ga 1.91 3.29 2.61; N 4.69 1.76 4.56; N 1.83 3.21 4.56; N 1.98 0.01 4.73; Sc 5.65 0.01 5.17; Ga 0.00 3.27 5.21; Ga 2.86 1.70 5.21; N 0.07 3.20 7.15; N 2.94 1.77 7.15; N 5.63 0.01 7.30; Sc 1.97 0.01 7.70; Ga -0.96 1.70 7.80; Ga 1.90 3.27 7.80; N 4.69 1.78 9.75; N 1.83 3.20 9.75; N 2.01 0.01 9.81; Sc 5.69 0.01 10.26; Ga -0.01 3.30 10.38; Ga 2.86 1.68 10.38; N 0.05 3.25 12.34; N 2.91 1.74 12.34; N 5.65 0.01 12.37; Ga -0.95 1.67 12.92; Ga 1.91 3.31 12.92; Sc 1.91 0.01 12.99; N -0.99 1.72 14.87; N 1.87 3.27 14.87; N 1.94 0.02 15.17; Ga 0.04 3.24 15.50; Ga 2.90 1.75 15.50; Sc 5.62 0.02 15.70; N 0.20 3.16 17.42; N 3.06 1.84 17.42; Sc 2.14 0.02 17.85; N 0.01 0.02 17.89; Ga -0.92 1.82 18.30; Ga 1.94 3.18 18.30; Nb 0.13 0.02 20.20; Nb 2.89 1.62 20.53; Nb 0.02 3.37 20.53; N -1.92 3.43 21.49; N 4.06 0.02 21.50; N 0.94 1.56 21.50; Nb 1.95 3.24 22.58; Nb -0.91 1.74 22.60; Nb 2.07 0.02 22.60; N 0.06 0.04 23.85; N 0.13 3.31 23.95; N 2.93 1.64 23.95"}}, "run_times": ["r²SCAN+rVV10 relaxation of the film's bulk crystal in VASP (12 atoms): 2,626 s on 32 vCPUs (AMD EPYC).", "r²SCAN+rVV10, PBEsol, LDA, RPBE, TASK band edges of the film's bulk crystal in VASP (12 atoms): 239 s on 32 vCPUs (AMD EPYC).", "HSE06 band edges of the film's bulk crystal in VASP (12 atoms): 3,749 s on 32 vCPUs (AMD EPYC).", "r²SCAN+rVV10 Berry phases and PBEsol optical permittivity of the film's bulk crystal in VASP (12 atoms): 886 s on 32 vCPUs (AMD EPYC).", "r²SCAN+rVV10 relaxation of an electrode's bulk crystal in VASP (8 atoms): 891 s on 16 vCPUs (AMD EPYC).", "search for an interface's structure with the learned potential PET-MAD, 2 runs (45 atoms): 182 to 193 s each on 32 vCPUs (AMD EPYC, Intel Xeon).", "first relaxation of a capacitor with the learned potential PET-MAD, 5 runs (57 to 69 atoms): 14 to 17 s each on 8 vCPUs (AMD EPYC, Intel Xeon).", "r²SCAN+rVV10 relaxation of a capacitor in VASP, with steps from PET-MAD, 5 runs (57 to 69 atoms): 1,057 to 2,455 s each on 32 vCPUs (AMD EPYC, Intel Xeon).", "r²SCAN+rVV10 single point of a capacitor in VASP, with Bader charges by critic2 (69 atoms): 619 s on 32 vCPUs (AMD EPYC).", "PBEsol, LDA, RPBE single points of a capacitor in VASP (69 atoms): 434 s on 32 vCPUs (AMD EPYC).", "PBEsol single point of a capacitor in VASP (69 atoms): 479 s on 32 vCPUs (AMD EPYC).", "r²SCAN+rVV10 single point of a capacitor with spin in VASP (69 atoms): 1,562 s on 32 vCPUs (AMD EPYC).", "r²SCAN+rVV10 band edges and Berry phase of a crystal that repeats the film's middle in VASP (12 atoms): 83 s on 32 vCPUs (AMD EPYC)."]}